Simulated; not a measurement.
{"formula": "MgIn2Ga", "space_group": "P4/mmm", "property": "Bader charges", "method": {"name": "r²SCAN, with Bader's analysis of the density", "program": "our DFT code", "known_error": "In our tests on over 100 crystals, our DFT code's and VASP's mean charges of an element differed by 0.01 e in the median, and by about 0.3 e at most, in perchlorates, where our DFT code's match a calculation with all the electrons."}, "notes": ["A Bader charge is not an oxidation state: in a salt it's usually smaller, and in an alloy it also counts how the atoms share the space.", "Our own script averages the atoms' charges, and gives any maximum of the density on a bond between two like atoms of a non-metal or metalloid to those atoms.", "Electrons between the atoms, as in an electride, count as an atom's unless the density has a maximum there."], "structure": {"cell": {"a": 4.452, "c": 4.489}, "sites": [["Mg", "1a", 0, 0, 0], ["In", "2e", 0, 0.5, 0.5], ["Ga", "1c", 0.5, 0.5, 0]], "relaxed_in": "r²SCAN", "starting_structure": "a calculated one from the Alexandria database"}, "values": {"mean_charges_e": {"Mg": 1.5, "In": -0.46, "Ga": -0.57}, "mean_basin_volumes_Å3": {"Mg": 7.7, "In": 28.0, "Ga": 25.2}}, "ground_state": {"method": "r²SCAN", "program": "our DFT code", "energy_above_hull_meV_per_atom": 74, "magnetic_order": "none"}, "run_times": {"this_property": ["Our DFT code, r²SCAN single point with Bader charges (4 atoms, 2,420 k-points): 50 s on 4 vCPUs (Intel Xeon)."]}}